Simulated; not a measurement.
{"material": "amorphous SiO₂/largely crystalline HfO₂ with an oxide layer of 75% Sc and 25% Ti", "family": "dipole layers between amorphous silica and largely crystalline hafnia", "design": {"dopant": "Ti", "codopant": "Sc", "share": 75}, "added_cations_1e14_per_cm2": {"Sc": 5.44, "Ti": 1.81}, "method": "Learned potentials made this structure. NEP89 quenched the two films, and PET-MAD relaxed them, and then, with every mass set to 25 u, melted the middle of the stack at 5000 K, held it at 3200 K for 4.5 ps, cooled it to 1400 K in 9 ps and then to 100 K, and relaxed it. r²SCAN at 500 eV (PAW, Γ point, dipole correction) then relaxed it for up to 12 steps, towards 0.12 eV/Å. Atoms tagged 0 stayed where the potentials put them, and those tagged 2 moved as one body. The undoped stacks' and crystalline oxides' values were calculated beforehand in the DFT code, with the same PAW files. A threshold shift is the vacuum step of a blank, which is the same stack with a layer of HfO₂, less this stack's.", "check_against_measurements": "This method missed its check: for six elements, differences between mean shifts were 0.32 V off, where 0.25 was allowed and predicting no change gives 0.44. That supports a large change's direction, and not its size. The other quantities are unchecked. Measured with Sc alone, in other stacks: −0.05 V for a whole film of its oxide, with fixed charge taken out (Adachi et al., ECS Transactions 11(4), 157, 2007). Measured with Ti alone, in other stacks: about +0.25 V for 1 nm of its oxide (Maeng et al., Applied Physics Letters 96, 082905, 2010).", "limits": "There is no silicon channel, gate metal or fixed charge, and the layer was put at the interface by hand. The potentials have no explicit long-range electrostatics. PET-MAD's energies favour large dipoles more than r²SCAN's do, so it probably exaggerates differences between layers. The slab's free faces can set its gap. The melt's height is fixed by an assumed volume for each oxide, which the added thickness mostly repeats.", "note": "This is one small glass. Its step scatters from glass to glass by 0.6 to 1.2 V, depending on the layer, so only the mean of many is a prediction. A state's shares are as the DFT code divides it among the atoms, and another division would give other shares.", "zero_of_the_shifts": "The blank only adds HfO₂ to HfO₂, which should shift nothing, yet its vacuum step lies 0.26 ± 0.05 V from that of the stack with no layer, for an unknown cause. So the zero of these shifts is unsure by about that much, and those from the blank were mostly more negative than the measured ones. This layer's mean shift is negative from the blank and positive from the stack with no layer, so the calculation doesn't show which way it moves a threshold.", "threshold_shift_of_all_cells_V": {"mean": -0.134, "standard_error": 0.06, "cells": 128, "mean_from_the_stack_with_no_layer": 0.131}, "r2SCAN": {"vacuum_step_hafnia_less_silica_eV": -2.465, "slab_gap_eV": 3.194, "highest_filled_state_shares": {"O": 0.96, "Si": 0.03, "Hf": 0.0, "Sc": 0.01, "Ti": 0.0}, "lowest_empty_state_shares": {"O": 0.24, "Si": 0.01, "Hf": 0.09, "Sc": 0.03, "Ti": 0.64}, "threshold_shift_V": 1.731, "largest_force_left_eV_per_angstrom": 0.088, "dopants": {"Sc": {"effective_coordination_number": 4.7, "oxygen_bond_angstrom": 2.065, "share_of_its_oxygens_on_Si": 0.56, "share_of_its_oxygens_on_Hf": 0.52}, "Ti": {"effective_coordination_number": 4.0, "oxygen_bond_angstrom": 1.841, "share_of_its_oxygens_on_Si": 0.33, "share_of_its_oxygens_on_Hf": 0.56}}, "Si_O_Si_bridges": 38, "oxygens_on_one_Si": 20, "O_O_bonds": 0}, "structure_from_the_learned_potentials": {"cell_angstrom": [10.5, 10.5, 29.0], "elements": "O O Si O O O O O O O Si O O O Si Si O O Si Si O O Si Si O O Si O Si Si O Si Si Si Si Si O Si Si O Si O Si O O O O O Si O O O O O O Si O O O O O O O Si O O Si O O O O O O Hf Hf Hf O O O Hf O O O O O Hf O O O Hf Hf Hf O O O Hf O O O O O Hf O O O O O O O Hf O O O O Hf O Hf O O Hf Hf O O O Hf O O O O O Hf O Hf Hf Hf Hf O Hf O O O Hf O Hf Sc O Ti O Sc O Sc Sc Sc O O O O Sc O O O Ti O O O", "tags": "101000101101001011110110100000111000111111111010111100001000001000010111221122212111221111121222212112122121221211111212211122222221111211122221111111111111111111111", "positions_angstrom": [[8.553, 8.392, 10.225], [10.096, 2.97, 6.19], [1.112, 10.029, 11.586], [10.276, 7.886, 8.314], [8.275, 9.634, 7.67], [0.673, 5.413, 7.432], [8.442, 5.665, 10.21], [6.567, 9.819, 5.525], [1.163, 6.342, 9.879], [2.67, 10.153, 12.09], [7.968, 6.648, 6.539], [4.562, 8.036, 12.838], [10.433, 0.871, 7.735], [6.603, 4.826, 8.531], [6.13, 7.667, 13.194], [10.237, 1.318, 6.18], [8.57, 5.175, 17.545], [0.168, 0.565, 12.383], [7.558, 2.916, 11.764], [1.875, 5.292, 10.908], [8.426, 7.992, 5.684], [5.455, 0.385, 11.006], [3.905, 5.228, 16.814], [3.906, 7.888, 8.089], [2.845, 6.047, 11.982], [9.047, 0.356, 5.556], [1.273, 0.52, 8.566], [5.052, 3.951, 6.71], [8.095, 9.594, 6.057], [8.754, 8.41, 8.622], [3.575, 2.25, 11.271], [10.352, 7.742, 13.244], [3.113, 2.739, 9.792], [2.573, 0.771, 6.026], [4.541, 2.48, 7.161], [5.128, 10.182, 6.19], [0.625, 8.562, 12.074], [1.333, 3.988, 16.952], [9.536, 1.338, 13.265], [8.746, 0.57, 14.476], [8.266, 7.022, 11.099], [6.796, 7.287, 11.733], [4.921, 1.609, 11.892], [2.74, 4.295, 9.93], [0.753, 4.484, 11.727], [2.347, 10.496, 7.462], [5.984, 2.834, 12.186], [4.578, 6.407, 7.94], [8.07, 4.377, 9.275], [0.642, 4.571, 15.611], [6.08, 6.342, 14.099], [7.666, 3.118, 10.182], [7.896, 7.128, 8.108], [5.435, 1.147, 6.872], [3.135, 2.264, 6.364], [9.962, 4.317, 7.153], [8.148, 4.181, 12.603], [4.354, 2.448, 8.767], [2.32, 7.533, 7.851], [6.473, 6.124, 6.182], [8.878, 5.3, 6.429], [1.109, 0.936, 5.345], [4.06, 8.457, 9.564], [0.96, 6.769, 8.326], [9.624, 3.639, 8.599], [4.681, 8.892, 7.076], [5.628, 5.337, 7.333], [1.851, 1.906, 9.213], [3.78, 10.468, 5.266], [8.264, 1.55, 12.228], [3.627, 5.992, 15.453], [1.019, 10.118, 9.926], [5.749, 5.637, 21.723], [7.004, 2.135, 23.304], [7.094, 3.51, 17.38], [7.446, 1.776, 19.846], [8.472, 5.639, 21.91], [5.749, 2.136, 21.722], [5.712, 0.386, 23.679], [3.322, 8.964, 19.466], [5.71, 7.392, 23.679], [8.544, 2.411, 18.33], [10.41, 10.257, 17.126], [2.959, 3.886, 16.833], [0.457, 3.888, 23.671], [9.588, 7.388, 22.197], [2.078, 9.324, 17.933], [1.572, 7.525, 19.596], [9.573, 3.99, 20.16], [5.415, 0.217, 17.502], [0.163, 8.563, 18.386], [7.006, 9.134, 23.304], [9.414, 7.441, 20.037], [3.224, 2.138, 21.918], [5.752, 9.133, 21.721], [9.586, 3.888, 22.196], [0.458, 0.387, 23.672], [6.902, 6.956, 19.522], [8.474, 9.137, 21.91], [6.95, 4.321, 19.524], [7.085, 0.051, 16.402], [4.336, 7.39, 22.209], [4.183, 7.216, 20.186], [8.153, 7.386, 23.727], [2.898, 3.888, 23.731], [6.761, 9.0, 13.856], [5.71, 3.89, 23.679], [4.228, 4.025, 20.082], [8.151, 3.888, 23.723], [1.748, 9.136, 23.304], [1.573, 1.016, 19.286], [0.456, 7.387, 23.672], [8.572, 8.841, 18.068], [10.433, 7.417, 16.858], [8.552, 5.573, 19.522], [4.679, 10.38, 15.6], [3.246, 2.115, 19.499], [0.5, 5.632, 21.715], [5.945, 2.156, 18.355], [1.75, 5.635, 23.303], [7.005, 5.638, 23.304], [4.837, 8.981, 18.252], [4.016, 0.331, 20.155], [6.864, 3.219, 15.488], [9.587, 0.388, 22.198], [3.221, 9.14, 21.918], [2.897, 0.388, 23.734], [3.222, 5.639, 21.917], [0.496, 2.136, 21.716], [8.153, 0.386, 23.726], [4.338, 0.388, 22.21], [3.594, 1.307, 17.686], [2.947, 6.916, 13.777], [1.691, 0.678, 17.07], [7.661, 8.819, 19.74], [4.338, 3.89, 22.207], [8.845, 5.576, 14.884], [5.316, 5.634, 19.422], [2.613, 8.726, 14.489], [0.498, 9.133, 21.716], [8.47, 2.137, 21.91], [1.75, 2.137, 23.303], [2.896, 7.388, 23.732], [2.064, 5.567, 19.714], [6.51, 0.324, 14.478], [2.109, 0.861, 15.145], [3.311, 10.372, 14.295], [9.278, 6.836, 12.364], [0.042, 2.274, 19.413], [3.478, 5.937, 18.245], [4.326, 9.3, 11.209], [10.216, 4.595, 13.33], [7.136, 4.732, 14.228], [9.183, 0.587, 20.13], [0.766, 2.538, 17.358], [1.768, 3.555, 19.774], [0.881, 6.584, 13.824], [8.938, 9.647, 15.902], [4.723, 0.964, 13.391], [0.852, 5.164, 18.022], [5.463, 4.96, 17.331], [9.89, 5.789, 16.307], [10.132, 2.715, 13.796], [6.687, 0.018, 19.395], [9.681, 8.54, 14.435]]}, "structure_after_r2SCAN": {"cell_angstrom": [10.5, 10.5, 29.0], "elements": "O O Si O O O O O O O Si O O O Si Si O O Si Si O O Si Si O O Si O Si Si O Si Si Si Si Si O Si Si O Si O Si O O O O O Si O O O O O O Si O O O O O O O Si O O Si O O O O O O Hf Hf Hf O O O Hf O O O O O Hf O O O Hf Hf Hf O O O Hf O O O O O Hf O O O O O O O Hf O O O O Hf O Hf O O Hf Hf O O O Hf O O O O O Hf O Hf Hf Hf Hf O Hf O O O Hf O Hf Sc O Ti O Sc O Sc Sc Sc O O O O Sc O O O Ti O O O", "tags": "101000101101001011110110100000111000111111111010111100001000001000010111221122212111221111121222212112122121221211111212211122222221111211122221111111111111111111111", "positions_angstrom": [[8.567, 8.345, 10.232], [10.096, 2.97, 6.19], [1.12, 9.81, 11.481], [10.276, 7.886, 8.314], [8.275, 9.634, 7.67], [0.673, 5.413, 7.432], [8.408, 5.597, 10.182], [6.567, 9.819, 5.525], [1.141, 6.317, 9.869], [2.669, 10.037, 12.012], [7.968, 6.648, 6.539], [4.63, 8.054, 12.876], [10.433, 0.871, 7.735], [6.603, 4.826, 8.531], [6.157, 7.526, 13.249], [10.237, 1.318, 6.18], [8.264, 4.547, 17.255], [0.048, 0.211, 12.26], [7.556, 2.721, 11.584], [1.902, 5.232, 10.806], [8.426, 7.992, 5.684], [5.422, 0.414, 10.867], [3.685, 4.657, 16.515], [3.906, 7.888, 8.089], [2.942, 5.957, 11.838], [9.047, 0.356, 5.556], [1.273, 0.52, 8.566], [5.052, 3.951, 6.71], [8.095, 9.594, 6.057], [8.754, 8.41, 8.622], [3.56, 2.301, 11.267], [10.473, 7.509, 13.122], [3.107, 2.734, 9.762], [2.573, 0.771, 6.026], [4.541, 2.48, 7.161], [5.128, 10.182, 6.19], [0.795, 8.297, 11.957], [1.088, 3.443, 16.624], [9.433, 1.056, 13.075], [8.598, 0.326, 14.281], [8.289, 6.95, 11.072], [6.855, 7.258, 11.778], [4.883, 1.576, 11.827], [2.76, 4.295, 9.782], [0.839, 4.351, 11.623], [2.347, 10.496, 7.462], [6.006, 2.758, 12.153], [4.578, 6.407, 7.94], [8.058, 4.328, 9.225], [0.398, 4.133, 15.331], [5.944, 6.081, 13.942], [7.598, 3.003, 10.022], [7.896, 7.128, 8.108], [5.435, 1.147, 6.872], [3.135, 2.264, 6.364], [9.962, 4.317, 7.153], [8.18, 3.967, 12.416], [4.354, 2.448, 8.767], [2.32, 7.533, 7.851], [6.473, 6.124, 6.182], [8.878, 5.3, 6.429], [1.109, 0.936, 5.345], [4.075, 8.427, 9.573], [0.96, 6.769, 8.326], [9.624, 3.639, 8.599], [4.681, 8.892, 7.076], [5.628, 5.337, 7.333], [1.837, 1.877, 9.255], [3.78, 10.468, 5.266], [8.206, 1.316, 11.99], [3.508, 5.512, 15.199], [1.043, 10.019, 9.853], [5.424, 5.029, 21.416], [6.679, 1.527, 22.997], [6.852, 2.88, 17.03], [7.184, 1.252, 19.555], [8.148, 5.031, 21.602], [5.425, 1.528, 21.415], [5.387, -0.222, 23.372], [3.088, 8.34, 19.116], [5.386, 6.784, 23.371], [8.289, 1.832, 18.017], [10.131, 9.732, 16.886], [2.706, 3.35, 16.47], [0.132, 3.28, 23.363], [9.264, 6.779, 21.89], [1.819, 8.743, 17.636], [1.285, 6.931, 19.287], [9.248, 3.372, 19.864], [5.166, -0.257, 17.291], [-0.146, 8.073, 18.15], [6.681, 8.526, 22.997], [9.078, 6.878, 19.726], [2.9, 1.53, 21.611], [5.428, 8.524, 21.413], [9.262, 3.279, 21.889], [0.133, -0.221, 23.364], [6.606, 6.325, 19.185], [8.149, 8.528, 21.603], [6.685, 3.702, 19.254], [6.911, -0.044, 16.292], [4.012, 6.782, 21.901], [3.886, 6.581, 19.882], [7.829, 6.777, 23.42], [2.574, 3.279, 23.423], [6.862, 8.713, 14.106], [5.386, 3.282, 23.372], [3.91, 3.432, 19.789], [7.827, 3.279, 23.415], [1.424, 8.528, 22.997], [1.255, 0.433, 18.962], [0.132, 6.779, 23.364], [8.221, 8.337, 17.753], [10.128, 6.869, 16.686], [8.259, 4.977, 19.221], [4.581, 10.056, 15.363], [2.914, 1.523, 19.243], [0.175, 5.023, 21.407], [5.658, 1.648, 18.111], [1.426, 5.027, 22.996], [6.681, 5.029, 22.996], [4.664, 8.41, 17.978], [3.697, -0.292, 19.849], [6.678, 2.725, 15.094], [9.262, -0.22, 21.891], [2.897, 8.532, 21.611], [2.573, -0.22, 23.426], [2.898, 5.031, 21.61], [0.172, 1.527, 21.409], [7.828, -0.222, 23.418], [4.013, -0.22, 21.902], [3.313, 0.752, 17.435], [2.988, 6.686, 13.657], [1.426, 0.104, 16.76], [7.294, 8.227, 19.394], [4.014, 3.282, 21.9], [8.625, 5.24, 14.645], [5.047, 5.002, 19.119], [2.518, 8.461, 14.386], [0.174, 8.524, 21.409], [8.145, 1.528, 21.603], [1.426, 1.529, 22.995], [2.572, 6.779, 23.424], [1.8, 4.991, 19.406], [6.402, 0.26, 14.408], [1.967, 0.53, 14.898], [3.206, 10.092, 14.064], [9.346, 6.663, 12.272], [-0.264, 1.698, 19.056], [3.23, 5.35, 17.937], [4.42, 9.264, 11.186], [10.192, 4.328, 13.153], [6.918, 4.373, 13.912], [8.921, 0.026, 19.826], [0.52, 1.99, 17.015], [1.456, 2.97, 19.487], [0.944, 6.317, 13.707], [8.628, 9.233, 15.568], [4.684, 0.826, 13.268], [0.592, 4.574, 17.744], [5.224, 4.327, 17.036], [9.605, 5.265, 16.104], [10.083, 2.422, 13.542], [6.398, -0.505, 19.185], [9.798, 8.351, 14.278]]}, "run_times": ["melt and quench of 2 cells with the learned potential PET-MAD, 64 runs (165 atoms): 2,443 to 5,454 s each on 4 vCPUs (AMD EPYC, Intel Xeon).", "r²SCAN relaxation, 128 runs (165 atoms): 82 to 1,142 s each on 16 vCPUs (AMD EPYC, Intel Xeon).", "HSE06 single point, 4 runs (165 atoms): 401 to 666 s each on 16 vCPUs (AMD EPYC)."]}